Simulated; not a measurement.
{"formula": "Ti2VO3(PO4)", "space_group": "P1", "property": "band gap and magnetic moments under pressure", "method": {"name": "r²SCAN+U (U = 1.4 eV on Ti and 1 eV on V), from cells of slightly less and more volume with the shape and atoms relaxed, at 0 K", "program": "dft", "known_error": "In our tests of r²SCAN on nine mostly stiff crystals without moments, the gap's dE/d ln V was on average 1.0 eV from the measured one and its dE/dP 7 meV per GPa, though a soft crystal's error per GPa can be many times that, and those tests say nothing of a magnet's slopes."}, "notes": ["The remaining notes are on the crystal's structure and ground state.", "In our tests on oxides, the gap in r²SCAN with a U missed measured ones by 0.5 eV on average, and was about as often too wide as too narrow.", "r²SCAN+U can choose the wrong magnetic order, or give one to a crystal that really has none.", "With a U, an order of the d orbitals can distort a crystal far more than it really does."], "caution": "Some of these results are doubtful; see the notes after them.", "values": {"gap_slope_with_pressure_meV_per_GPa": -7.2, "gap_slope_with_log_volume_eV": 0.93, "least_direct_gap_slope_with_log_volume_eV": 0.98, "log_moment_slope_with_log_volume": 0.1, "hydrostatic_bulk_modulus_GPa": 130}, "structure": {"cell": {"a": 4.878, "b": 5.327, "c": 5.385, "alpha": 106.62, "beta": 97.4, "gamma": 97.36}, "sites": [["Ti", "1a", 0, 0, 0], ["Ti", "1a", 0.392, 0.568, 0.9552], ["V", "1a", 0.4057, 0.9381, 0.572], ["P", "1a", 0.8146, 0.476, 0.4774], ["O", "1a", 0.0729, 0.675, 0.6699], ["O", "1a", 0.2, 0.8309, 0.1857], ["O", "1a", 0.214, 0.2047, 0.8417], ["O", "1a", 0.6297, 0.6276, 0.3385], ["O", "1a", 0.6302, 0.8616, 0.8862], ["O", "1a", 0.6463, 0.3296, 0.6298], ["O", "1a", 0.9483, 0.289, 0.2767]], "relaxed_in": "r²SCAN+U (U = 1.4 eV on Ti and 1 eV on V)", "starting_structure": "a calculated one from the Open Quantum Materials Database"}, "ground_state": {"method": "r²SCAN+U", "program": "dft", "energy_above_hull_meV_per_atom": 57, "band_gap_eV": 1.21, "magnetic_order": "antiferromagnetic"}, "notes_on_the_results": {"notes": ["With 2% less and more volume (steps of 0.02 in ln V), and the shape and atoms relaxed, in the same magnetic order, the pressure changes by +2.67 and −2.52 GPa, which is a bulk modulus of 130 GPa. Each 1% of volume changes a by 0.40%, b by 0.26% and c by 0.46%, and the angles too.", "The r²SCAN+U gap changes by −16 meV when squeezed and by +21 meV when stretched, so dE/d ln V is 0.93 eV and dE/dP is −7.2 meV per GPa.", "The least direct gap changes by −17 meV when squeezed and by +22 meV when stretched, so its dE/d ln V is 0.98 eV and its dE/dP is −7.6 meV per GPa.", "The integral of the spin density's size, which is 0.37 μB per atom, changes by −0.20% when squeezed and by +0.21% when stretched, so d ln m/d ln V is 0.10.", "A slope of under 1 eV in the volume is within the method's error, so even its sign is unsure.", "The remaining notes are on the crystal's structure and ground state.", "The crystal's relaxation began in space group Cm with 11 atoms in the primitive cell, and didn't keep that symmetry."]}, "run_times": {"this_property": ["r²SCAN+U relaxation in a fixed cell, 9 runs (22 atoms, 160 k-points, spin-polarised): from 83 s (2 steps) to 4.1 min (6 steps) on 16 vCPUs (AMD EPYC), summing to 29 min.", "r²SCAN+U single point with band energies, 3 runs (22 atoms, 160 k-points, spin-polarised): from 50 s to 63 s (both of those: bands at 71 k-points) on 16 vCPUs (AMD EPYC), summing to 2.8 min.", "Together these used 8.4 vCPU-hours."]}}